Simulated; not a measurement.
{"formula": "BeAl2O4", "space_group": "Pnma", "property": "the elastic constants, and the bulk, shear and Young's moduli", "method": {"name": "small strains, starting from the crystal as relaxed in BEEF-vdW", "program": "VASP 6.6.1", "run_in": "BEEF-vdW", "as_run": ["VASP strained the relaxed crystal, in BEEF-vdW."], "in_general": "The cell is strained slightly along each independent direction, its atoms are relaxed, and the elastic constants are read from the stresses, in the ground state's own method and magnetic order. The moduli are Hill's means for a dense polycrystal at 0 K. They say how a perfect crystal gives at first, and nothing of when it yields or breaks. Our DFT code, VASP or ABINIT gives the forces and stresses, and our own scripts fit the constants to them. Outside our DFT code they also relax the atoms, and they correct VASP's stress for its cutoff."}, "notes": ["VASP strained the relaxed crystal, in BEEF-vdW."], "structure": {"cell": {"a": 9.512, "b": 5.538, "c": 4.472}, "sites": [["Be", "4c", 0.0926, 0.25, 0.4332], ["Al", "4a", 0, 0, 0], ["Al", "4c", 0.2732, 0.25, 0.9943], ["O", "4c", 0.0905, 0.25, 0.788], ["O", "4c", 0.4335, 0.25, 0.241], ["O", "8d", 0.1629, 0.0157, 0.2574]], "relaxed_in": "BEEF-vdW", "starting_structure": "a measured one from the Crystallography Open Database"}, "values": {"bulk_modulus_in_GPa": 214, "shear_modulus_in_GPa": 148, "Young's_modulus_in_GPa": 361}, "notes_on_the_results": {"notes": ["Elastic constants in GPa (atoms relaxed under strains of about 1%, x along a and y in the plane of a and b): C₁₁ = 405, C₁₂ = 115, C₁₃ = 96.3, C₂₂ = 431, C₂₃ = 89.4, C₃₃ = 491, C₄₄ = 135, C₅₅ = 138, C₆₆ = 132.", "A polycrystal, by Hill's mean: bulk modulus 214 GPa, shear modulus 148 GPa, Young's modulus 361 GPa, Poisson's ratio 0.22."]}, "run_times": {"this_calculation": ["The learned potential PET-OMat, finite-difference Hessian to precondition DFT's relaxation, 6 runs (28 atoms): 10 to 12 s each on 4 vCPUs (AMD EPYC), summing to 66 s.", "VASP, BEEF-vdW relaxation in a fixed cell for the elastic constants, 6 runs (28 atoms, 80 k-points): from 3.6 min (4 steps) to 6.9 min (5 steps) on 32 vCPUs, summing to 31 min.", "Together these used 17 vCPU-hours."]}}